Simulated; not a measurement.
{"formula": "Ag3SeF", "space_group": "P2_1/c", "property": "refractive index and optical absorption", "method": {"name": "r²SCAN by independent particles, moved to HSE06's gap, without excitons, local fields, phonons or spin–orbit coupling", "program": "dft", "known_error": "In our tests on 54 crystals with direct gaps over 1.2 eV, it missed the refractive index measured below the gap by 3% on average, while Abbe numbers were about a quarter too high, and absorption near the edge was often only half the measured."}, "notes": ["The onsets share the error of HSE06's gap. In our tests on 80 compounds of Cu or Ag, HSE06 missed the measured gap by 0.35 eV on average, and was usually too narrow.", "The remaining notes are on the crystal's structure and ground state.", "r²SCAN puts Cu's and Ag's filled d levels too high, so such a compound's gap is typically 0.6 to 1.1 eV too narrow, and can close."], "caution": "Some of these results are doubtful; see the notes after them.", "values": {"refractive_index_at_long_wavelengths": 3.1, "electronic_permittivity": 9.6, "refractive_index_at_589_nm": 3.28, "refractive_index_at_589_nm_by_polarisation": {"at 11° from a": 2.71, "at 35° from c": 3.33, "along b": 3.82}, "birefringence_at_long_wavelengths": 0.798, "birefringence_at_589_nm": 1.109, "abbe_number": null, "onset_of_direct_absorption_at_1_per_μm_eV": 0.72, "onset_above_band_gap_eV": 0.04, "onset_of_direct_absorption_at_10_per_μm_eV": 1.79, "direct_absorption_at_589_nm_per_μm": 17, "efficiency_of_an_ideal_solar_cell_0.5_μm_thick_by_direct_absorption_percent": 21.8}, "structure": {"cell": {"a": 6.866, "b": 5.444, "c": 11.288, "beta": 114.41}, "sites": [["Ag", "4e", 0.0663, 0.0573, 0.2485], ["Ag", "4e", 0.1416, 0.2074, 0.9926], ["Ag", "4e", 0.3929, 0.0148, 0.8593], ["Se", "4e", 0.215, 0.7041, 0.96], ["F", "4e", 0.3778, 0.1918, 0.2144]], "relaxed_in": "r²SCAN", "starting_structure": "a calculated one from the Open Quantum Materials Database"}, "ground_state": {"method": "r²SCAN", "program": "dft", "energy_above_hull_meV_per_atom": 0, "magnetic_order": "none"}, "notes_on_the_results": {"notes": ["Every transition is moved up by 0.48 eV, which makes the least direct gap 0.70 eV, as in HSE06. The band gap in HSE06 is 0.68 eV, and without phonons nothing is absorbed between the two.", "The transition across r²SCAN's least direct gap, at Γ, is weak: its Kane energy 2|p|²/m is 0.26 eV, as a mean over polarisations. The first transition at that point whose mean Kane energy is 1 eV or more lies 1.11 eV higher.", "Some polarisation reaches 1 per μm at 0.70 eV, and at 1.61 eV all of them do, a spread of 0.91 eV. The first polarisation lies along b and the last nearly perpendicular to the ab plane, 90° apart.", "Up to 8 eV, the mean ε₂, smoothed by 0.1 eV, has peaks of 3.4 at 1.1 eV, 7.6 at 2.6 eV and 8.1 at 3.4 eV.", "Light of 589 nm lies above the direct gap, so the index there is the real part of a complex one, which we haven't tested and which can change fast with the wavelength. The mean index doesn't rise from 656 nm to 486, where it is 3.33 and 3.21, so it has no Abbe number.", "Sunlight (AM1.5G) offers 61.0 mA/cm² above the band gap of 0.68 eV, of which a film 500 nm thick on a mirror, with no reflection at its front, absorbs 58.3. With only the radiative loss of a perfect absorber with that gap, a film's efficiency would be 21.8%. That is as uncertain as the absorption near the edge.", "The shift exceeds the gap that it corrects, so the strength of the absorption near the edge is uncertain."]}, "run_times": {"this_property": ["HSE06 single point with band energies, 3 runs (20 atoms, 36 k-points): from 90 s (bands at 2 k-points) to 1.9 min (bands at 10 k-points) on 16 vCPUs, summing to 5.1 min.", "HSE06 single point (20 atoms, 36 k-points): 3.8 min on 16 vCPUs (Intel Xeon).", "r²SCAN single point with independent-particle optics, 2 runs (20 atoms, 80 k-points): 20 s (1 k-point for the optics, 25 empty bands) and 17 min (75 empty bands, k·p interpolation between the k-points) on 16 vCPUs (AMD EPYC).", "Together these used 7.1 vCPU-hours."]}}